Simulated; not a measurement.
{"formula": "Li2W2O7", "space_group": "P-1", "property": "quasiparticle band gap", "method": {"name": "G₀W₀ from r²SCAN, without phonons or spin–orbit coupling, but for the values that name the coupling", "program": "dft", "known_error": "In our tests on 47 oxides of early transition metals, G₀W₀ from r²SCAN was nearly always too wide: by 0.3 eV on average against ten band gaps, and by 1.2 against 37 edges of absorption. With Ti, V or Cr that is probably partly because our basis is incomplete."}, "notes": ["For the gap with spin–orbit coupling, each band edge is moved as the coupling moves it in r²SCAN.", "Excitons absorb light below this gap: by some tens of meV in a covalent semiconductor, by up to several tenths of an eV in an oxide, and by 1 to 4 eV where molecular ions or separate groups, such as NO₂⁻ or VO₄³⁻, hold them.", "The DFT code gives the quasiparticle levels, and our own scripts extrapolate them in plane waves and k-points and interpolate them onto a denser mesh of k-points.", "Coordinates of k are in the reciprocal axes of the conventional cell."], "values": {"band_gap_eV": 5.98, "gap_type": "indirect, but nearly direct", "valence_top_at": "zone-boundary point k = (0.5, 0.5, 0)", "conduction_bottom_at": "zone-boundary point k = (0.5, 0.5, 0.5)", "least_direct_gap_eV": 6.05, "least_direct_gap_at": "near k = (0.44, 0.33, 0.2)", "numerical_error_eV": 0.07, "quasiparticle_weight_at_valence_top": 0.76, "quasiparticle_weight_at_conduction_bottom": 0.8, "gap_between_the_same_states_in_r²SCAN_eV": 4.06, "gap_between_the_same_states_with_bare_exchange_eV": 14.1, "band_gap_with_spin_orbit_eV": 5.95, "least_direct_gap_with_spin_orbit_eV": 6.02}, "measured": ["Measured: band gap 4.03 eV (powder, UV-Vis diffuse reflectance).", "Measured: optical gap 4.03 eV (powder, absorption onset in UV-Vis diffuse reflectance)."], "structure": {"cell": {"a": 5.06, "b": 7.05, "c": 8.33, "alpha": 69.66, "beta": 77.45, "gamma": 84.83}, "sites": [["Li", "2i", 0.1409, 0.5024, 0.2667], ["Li", "2i", 0.3094, 0.2393, 0.9046], ["W", "2i", 0.1873, 0.9508, 0.3354], ["W", "2i", 0.3017, 0.7465, 0.822], ["O", "2i", 0.0497, 0.1065, 0.1323], ["O", "2i", 0.0798, 0.7119, 0.3679], ["O", "2i", 0.1789, 0.5216, 0.8201], ["O", "2i", 0.1801, 0.9144, 0.5749], ["O", "2i", 0.353, 0.2523, 0.2999], ["O", "2i", 0.3554, 0.6868, 0.0362], ["O", "2i", 0.4608, 0.0622, 0.766]], "relaxed_in": "r²SCAN", "starting_structure": "a measured one from the Crystallography Open Database"}, "ground_state": {"method": "r²SCAN", "program": "dft", "energy_above_hull_meV_per_atom": 0, "band_gap_eV": 4.06, "band_gap_with_spin_orbit_eV": 4.03, "magnetic_order": "none"}, "notes_on_the_results": {"notes": ["On 24 k-points, with the screening and the empty bands cut off at 100 eV, G₀W₀'s gap is an unconverged 5.84 eV. Extrapolating the mesh, from 12 and 24 points, changes that by 0.00 eV. Extrapolating the basis, by runs with harder PAW files and cutoffs of up to 260 eV on a coarser mesh, and by a remainder that is fitted to higher cutoffs in small cells, changes it by +0.14 eV. An edge lies between the mesh's points, where the correction is interpolated. The numerical error is about ±0.07 eV, mostly from the basis."]}, "run_times": {"this_property": ["G₀W₀@r²SCAN quasiparticle energies with their ground state, 3 runs (22 atoms): from 21 s (12 k-points, 693 bands, 100 eV screening cutoff) to 2.6 min (24 k-points, 693 bands, 100 eV screening cutoff) on 16 vCPUs (Intel Xeon), summing to 4.0 min.", "G₀W₀@r²SCAN quasiparticle energies with their ground state, 3 runs (22 atoms, 2 k-points): from 12 s (693 bands, 100 eV screening cutoff) to 95 s (1,413 bands, 165 eV screening cutoff) on 4 vCPUs (Intel Xeon), summing to 2.7 min.", "r²SCAN single point with band energies (22 atoms, 45 k-points, bands at 15 k-points): 6 s on 16 vCPUs (Intel Xeon).", "r²SCAN single point with band energies (22 atoms, 45 k-points, bands at 1 k-point): 22 s on 4 vCPUs (Intel Xeon).", "r²SCAN+SOC single point with band energies (22 atoms, 45 k-points, with a search for the band edges over many further k-points): 24 s on 16 vCPUs (Intel Xeon).", "Together these used 84 vCPU-minutes."]}}